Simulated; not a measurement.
{"formula": "K3PuSe4", "space_group": "P2/c", "property": "orbital make-up of the electronic states", "method": {"name": "r²SCAN+rVV10, with Löwdin's projections of the states", "program": "our DFT code", "known_error": "In our tests on 61 crystals, our DFT code and VASP agreed within 0.05 eV on a centre and 1 point on a share nine times in ten, but another choice of orbitals often changes a share by 10 to 60% of itself, and typically moves a centre by 0.1 eV, or by 0.3 for an early metal's d and 0.7 for a metal's p."}, "notes": ["Our DFT code projects the states on free atoms' orbitals, made orthogonal by Löwdin's method, and our own script averages over energy, so counts and shares are approximate.", "A shell's centre is the mean energy of the middle 80% of its filled states, over all its element's atoms, and its marks are the means around their 10% and 90% points. Its count includes its share of the bonds, so a formally empty shell has one too.", "Energies are from the valence-band top, and states are counted down to −12 eV, or −17 for K 3p, Pu 6d and Se 4p. A shell may have gaps between its marks, so its centre is a mean and needn't be a level. Weight in a distant band can pull a mark far out, and the centre too.", "In reality the 5f states of Pu are much changed by spin–orbit coupling and by correlation, which are left out, so their figures are only a rough guide.", "The shares of the highest filled and the lowest empty state are means over any states that are degenerate with them. Those within 0.3 eV can differ, since a flatter band nearby can outweigh that state.", "The rest of the states lies in shells that aren't named, such as most elements' outer s, or in no orbital, as between the atoms. Most metals' empty p shells aren't projected on, so their neighbours' counts and shares take in part of that weight.", "The d shell of Pu is wide enough to take in part of the neighbours' states, so its weight in the filled states can be too high.", "These states are calculated without spin–orbit coupling, which would split Se 4p.", "The remaining notes are on the crystal's structure and ground state.", "A partly filled 5f shell has several states in r²SCAN, and a calculation can end in one that is up to 0.1 eV per atom above the lowest, with another gap and another ranking of the magnetic orders.", "r²SCAN puts the filled 5f levels of plutonium too high and the empty ones too low, so the real gap may be much wider than r²SCAN's.", "r²SCAN+rVV10 can choose the wrong magnetic order, or give one to a crystal that really has none."], "caution": "The crystal's structure or ground state is in some doubt; see the notes after the results.", "structure": {"cell": {"a": 8.028, "b": 9.074, "c": 7.377, "beta": 109.97}, "sites": [["K", "2e", 0, 0.1186, 0.25], ["K", "2e", 0, 0.6135, 0.25], ["K", "2f", 0.5, 0.3819, 0.25], ["Pu", "2f", 0.5, 0.8754, 0.25], ["Se", "4g", 0.2764, 0.3342, 0.5397], ["Se", "4g", 0.3008, 0.102, 0.9948]], "relaxed_in": "r²SCAN+rVV10", "starting_structure": "a calculated one from the Alexandria database"}, "values": {"filled_shells": {"K 3p": {"electrons_per_atom": 6.0, "centre_eV": -13.09, "lower_mark_eV": -13.5, "upper_mark_eV": -12.6}, "Pu 6d": {"electrons_per_atom": 2.6, "centre_eV": null, "lower_mark_eV": null, "upper_mark_eV": -1.2}, "Pu 5f": {"electrons_per_atom": 5.1, "centre_eV": -1.36, "lower_mark_eV": -2.0, "upper_mark_eV": -0.5}, "Se 4p": {"electrons_per_atom": 4.7, "centre_eV": -1.37, "lower_mark_eV": -2.5, "upper_mark_eV": -0.5}}, "shares_within_0.3_eV_of_the_valence_band_top_percent": {"Se 4p": 72, "Pu 5f": 22, "Pu 6d": 2, "the rest": 4}, "shares_within_0.3_eV_of_the_conduction_band_bottom_percent": {"Pu 5f": 50, "Se 4p": 46, "Pu 6d": 1, "the rest": 3}, "shares_of_the_highest_filled_state_percent": {"Se 4p": 74, "Pu 5f": 22, "Pu 6d": 1, "the rest": 3}, "shares_of_the_lowest_empty_state_percent": {"Se 4p": 57, "Pu 5f": 34, "Pu 6d": 1, "the rest": 8}}, "ground_state": {"method": "r²SCAN+rVV10", "program": "our DFT code", "energy_above_hull_meV_per_atom": 84, "magnetic_order": "antiferromagnetic"}, "notes_on_the_results": {"notes": ["Part of Pu 6d lies far down, among the s bands, which pull its lower mark down to −11.7 eV, and can pull its centre too, which comes out at −3.65 eV, so neither is given as a value.", "The highest energy at which K 3p holds most of the states is −12.70 eV, and the next band begins 0.45 eV above that.", "The remaining notes are on the crystal's structure and ground state.", "The ground state's moments on plutonium are the spins alone, without the orbital moments that spin–orbit coupling brings. The real moments on plutonium, and their order, may be quite different, or they may vanish.", "The ground state's band edges weren't searched for again with spin–orbit coupling, so its gap with that may be too wide."]}, "run_times": {"this_property": ["Our DFT code, r²SCAN+rVV10 single point with density of states (32 atoms, 48 k-points, 192-point k-mesh for the density of states, spin-polarised): 15 min on 16 vCPUs (Intel Xeon)."]}}